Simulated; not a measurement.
{"formula": "Rb3TiBr6", "space_group": "P2_1/c", "property": "effective masses", "method": {"name": "r²SCAN+U+rVV10 without spin–orbit coupling or phonons, as the bare bands' conductivity masses, averaged over each edge's carriers at 300 K", "program": "The DFT code and BoltzTraP2 26.3.1"}, "notes": ["A carrier's mass is the harmonic mean over directions.", "The distance to the next band is the least at one k-point, among the states within 0.1 eV of the edge.", "A density-of-states mass is that of one band with both spins which would hold as many carriers.", "Spin–orbit coupling splits a degenerate valence top, and can make the holes' density-of-states mass lighter.", "The moments are held in their order, which a real crystal may have lost at 300 K. Another order, even of nearly the same energy, can halve or double a heavy mass.", "Values are capped at 50 mₑ. A heavier mass is only rough, and the interpolation's noise can make it far too light.", "These masses can depend strongly on the U, and with the same U two codes differed by a quarter in one of our tests. Real carriers in such a crystal may hop as small polarons, which are left out.", "Coordinates of k are in the reciprocal axes of the conventional cell.", "The remaining notes are on the crystal's structure and ground state.", "In our tests on five chlorides and bromides, the gap in r²SCAN with a U was up to 1.5 eV too narrow.", "r²SCAN+U+rVV10 can choose the wrong magnetic order, or give one to a crystal that really has none.", "A U can give moments to a compound with one d electron that really has none, as it does the metal SrVO₃, and VO₂, whose ions really pair."], "caution": "Some of these results are doubtful; see the notes after them.", "structure": {"cell": {"a": 7.567, "b": 8.364, "c": 13.5, "beta": 123.89}, "sites": [["Rb", "2a", 0, 0, 0], ["Rb", "4e", 0.2937, 0.0875, 0.7573], ["Ti", "2d", 0.5, 0, 0.5], ["Br", "4e", 0.175, 0.0297, 0.2821], ["Br", "4e", 0.2593, 0.6575, 0.0476], ["Br", "4e", 0.4037, 0.227, 0.0564]], "relaxed_in": "r²SCAN+U+rVV10 (U = 1.4 eV on Ti)", "starting_structure": "a calculated one from the Alexandria database"}, "values": {"electron_mass_mₑ": 30, "electron_masses_by_direction_mₑ": {"at 2° from the normal to the ab plane": 19, "along b": 35, "at 2° from a": "over 50"}, "electron_density_of_states_mass_mₑ": 8.4, "effective_density_of_conduction_states_at_300_K_per_cm3": 6.1e+20, "conduction_bottom_at": "Γ", "distance_to_the_next_conduction_band_of_its_spin_eV": 0.0, "distance_to_the_conduction_bottom_of_the_other_spin_eV": 0.68, "hole_mass_mₑ": 27, "hole_masses_by_direction_mₑ": {"along b": 11, "at 12° from [10−1]": "over 50", "at 25° from [101]": "over 50"}, "hole_density_of_states_mass_mₑ": 11, "effective_density_of_valence_states_at_300_K_per_cm3": 9.3e+20, "valence_top_at": "zone-boundary point k = (0.5, 0.5, 0)", "distance_to_the_next_valence_band_of_its_spin_eV": 0.0, "distance_to_the_valence_top_of_the_other_spin_eV": 1.07}, "ground_state": {"method": "r²SCAN+U+rVV10", "program": "dft", "energy_above_hull_meV_per_atom": 18, "magnetic_order": "ferromagnetic", "kind_of_order_is_decided_in_this_method": false}, "notes_on_the_results": {"notes": ["Electrons, whose edge lies at Γ: 19.4 mₑ at 2° from the normal to the ab plane, 34.6 along b and 51 at 2° from a, with a harmonic mean of 30.1. Their density-of-states mass, that of one band with both spins which would hold as many carriers as all their valleys do, is 8.36 mₑ. At the edge's own wavevector, the next band of its spin lies 0.07 eV higher. Among the states within 0.1 eV of the edge, that vertical distance falls to zero. The other spin's edge lies about 0.68 eV higher.", "Holes, whose edge lies at the zone-boundary point k = (0.5, 0.5, 0): 11.0 mₑ along b, 86 at 12° from [10−1] and 150 at 25° from [101], with a harmonic mean of 27.4. Their density-of-states mass, that of one band with both spins which would hold as many carriers as all their valleys do, is 11.1 mₑ. Two bands of one spin meet at the edge, to within 5 meV. The other spin's edge lies about 1.07 eV lower.", "The remaining notes are on the crystal's structure and ground state.", "The magnetic order is undecided, since the lowest states are too close to rank with confidence. The spins lie 7.6 Å or more apart and hardly couple, so they would be paramagnetic at all but the lowest temperatures."], "on_the_method": {"known_error": "We have no test on magnets or on bands as narrow as its electrons' and holes', whose masses depend strongly on the functional and the U, and whose real carriers often hop as small polarons."}}, "run_times": {"this_property": ["r²SCAN+U+rVV10 single point with band energies, 6 runs (20 atoms, 72 k-points, spin-polarised): from 14 s (bands at 1 k-point) to 4.2 min (bands at 320 k-points) on 16 vCPUs, summing to 10 min.", "BoltzTraP2, band interpolation and Boltzmann transport (20 atoms, 6 bands, 168 irreducible k-points): 3 s on 4 vCPUs (Intel Xeon).", "Together these used 2.7 vCPU-hours."]}}